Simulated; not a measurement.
{"formula": "Hf2Zr3Rh3", "space_group": "Immm", "property": "plasma frequency and Fermi velocity", "method": {"name": "r²SCAN", "program": "The DFT code and BoltzTraP2 26.3.1", "known_error": "In our tests on 28 metals, its plasma frequencies missed the measured ones by 13% in the median and were mostly too high, most of all in the magnets Fe and FeSn, at 1.7 and 2.6 times the measured."}, "notes": ["BoltzTraP2 interpolated the bands from 627 irreducible k-points. The sums over the Fermi surface are at 300 K, without spin–orbit coupling. The plasma frequency is Drude's, unscreened. All electrons are taken to have one mean free path λ, which isn't calculated. Correlations that make electrons heavier are left out."], "values": {"plasma_frequency_eV": 3.86, "rms_fermi_velocity_1e5_m_per_s": 3.39, "resistivity_times_mean_free_path_1e-16_ohm_m2": 12.5, "lowest_plasma_frequency_eV": 2.68, "highest_plasma_frequency_eV": 4.72, "resistivity_times_mean_free_path_along_best_axis_1e-16_ohm_m2": 8.01, "resistivity_times_mean_free_path_along_worst_axis_1e-16_ohm_m2": 24.0}, "structure": {"cell": {"a": 3.407, "b": 4.729, "c": 18.511}, "sites": [["Hf", "4i", 0, 0, 0.2383], ["Zr", "2a", 0, 0, 0], ["Zr", "4j", 0.5, 0, 0.3806], ["Rh", "2c", 0.5, 0.5, 0], ["Rh", "4j", 0.5, 0, 0.1197]], "relaxed_in": "r²SCAN", "starting_structure": "a calculated one from the Alexandria database"}, "ground_state": {"method": "r²SCAN", "program": "dft", "energy_above_hull_meV_per_atom": 100, "magnetic_order": "none"}, "notes_on_the_results": {"notes": ["The plasma frequency is 4.72 eV along a, 3.91 along b and 2.68 along c, with a root mean square of 3.86. On their own k-mesh, these sums have 0.92 states per eV and atom at the Fermi level.", "The resistivity times λ is 8.01 × 10⁻¹⁶ Ω m² along a, 13.7 along b and 24.0 along c, with a harmonic mean of 12.5."]}, "run_times": {"this_property": ["r²SCAN single point with band energies (8 atoms, 336 k-points, bands at 98 k-points): 44 s on 4 vCPUs (Intel Xeon).", "r²SCAN single point with band energies, 4 runs (8 atoms, 336 k-points): from 9 s (bands at 268 k-points) to 14 s (bands at 627 k-points) on 16 vCPUs (AMD EPYC), summing to 43 s.", "BoltzTraP2, band interpolation and Boltzmann transport, 3 runs (8 atoms, 8 bands): from 4 s (98 irreducible k-points) to 6 s (627 irreducible k-points) on 4 vCPUs (Intel Xeon), summing to 14 s.", "Together these used 15 vCPU-minutes."]}}